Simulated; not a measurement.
{"formula": "GaSiPS", "space_group": "P3m1", "property": "effective masses", "method": {"name": "r²SCAN+rVV10 without spin–orbit coupling or phonons, as the bare bands' conductivity masses, averaged over each edge's carriers at 300 K", "program": "The DFT code and BoltzTraP2 26.3.1", "known_error": "In our tests against HSE06 with spin–orbit coupling, r²SCAN's mean masses were 8% off for the electrons of 12 semiconductors and 13% off for the holes of nine, which were mostly too light."}, "notes": ["A carrier's mass is the harmonic mean over directions.", "The distance to the next band is the least at one k-point, among the states within 0.1 eV of the edge.", "The remaining notes are on the crystal's structure and ground state.", "The gap in r²SCAN+rVV10 is typically 20 to 30% too narrow, by our tests."], "structure": {"cell": {"a": 3.557, "c": 7.755}, "sites": [["Ga", "1a", 0, 0, 0], ["Si", "1a", 0, 0, 0.3084], ["P", "1b", "1/3", "2/3", 0.4357], ["S", "1c", "2/3", "1/3", 0.8618]], "relaxed_in": "r²SCAN+rVV10", "starting_structure": "a calculated one from the Alexandria database"}, "values": {"electron_mass_mₑ": 0.48, "electron_masses_by_direction_mₑ": {"in the ab plane": 0.42, "along c": 0.68}, "electron_density_of_states_mass_mₑ": 1.5, "effective_density_of_conduction_states_at_300_K_per_cm3": 4.6e+19, "conduction_bottom_at": "L", "distance_to_the_next_conduction_band_eV": 0.3, "hole_mass_mₑ": 0.47, "hole_masses_by_direction_mₑ": {"in the ab plane": 2.3, "along c": 0.18}, "hole_density_of_states_mass_mₑ": 1.1, "effective_density_of_valence_states_at_300_K_per_cm3": 2.7e+19, "valence_top_at": "A", "distance_to_the_next_valence_band_eV": 1.33}, "ground_state": {"method": "r²SCAN+rVV10", "program": "dft", "energy_above_hull_meV_per_atom": 86, "magnetic_order": "none"}, "run_times": {"this_property": ["r²SCAN+rVV10 single point with band energies, 5 runs (4 atoms, 144 k-points): from 10 s (bands at 100 k-points) to 17 s (bands at 320 k-points) on 4 vCPUs (AMD EPYC), summing to 67 s.", "BoltzTraP2, band interpolation and Boltzmann transport (4 atoms, 3 bands, 599 irreducible k-points): 17 s on 4 vCPUs (AMD EPYC).", "Together these used 5.6 vCPU-minutes."]}}